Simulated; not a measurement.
{"formula": "Zr4PdAu", "space_group": "Cmmm", "property": "optical response and colour of a metal", "method": {"name": "r²SCAN", "program": "dft", "known_error": "In our tests on 21 metals, its reflectance near 633 nm missed the measured one by 4 percentage points in the median, but by 19 to 28 in copper, TiN and AuAl₂, and in an earlier test by 38 in VN."}, "notes": ["The spectrum is that of independent particles, without local fields or spin–orbit coupling. The free electrons' damping isn't calculated, but taken as 0.1 eV. The transitions between bands are smeared by 0.1 eV, and their lifetimes, which would smooth peaks and dips, are left out.", "A reflectance is a flat surface's at normal incidence, and the colour is that of its mirror reflection in daylight. They and ε are means over polarisations. The film is free-standing and has that mean ε, and the sunlight is AM1.5G. The sphere is far smaller than the wavelength, and a value for a range is a mean over photon energy.", "The lowest plasmon is taken as the first energy at which ε₁ rises through zero with an ε₂ under 2, or under 5 if that zero is sharp. The strongest peak of energy loss can lie far higher. Over 8 eV ε₁ often grazes zero, so the plasmon can be many eV wide, and another zero could have counted. Its energy hasn't been tested against measurement."], "structure": {"cell": {"a": 4.608, "b": 11.658, "c": 4.605}, "sites": [["Zr", "4i", 0, 0.341, 0], ["Zr", "4j", 0, 0.1585, 0.5], ["Pd", "2a", 0, 0, 0], ["Au", "2c", 0.5, 0, 0.5]], "relaxed_in": "r²SCAN", "starting_structure": "a calculated one from the Open Quantum Materials Database"}, "values": {"unscreened_plasma_energy_of_free_electrons_eV": 3.74, "least_unscreened_plasma_energy_over_polarisations_eV": 3.58, "polarisation_of_plasmon_and_onset": "none, as they are those of the mean ε", "lowest_plasmon_eV": 13.55, "interband_onset_eV": null, "reflectance_percent": {"450 nm": 58, "550 nm": 61, "633 nm": 64, "650 nm": 64}, "permittivity_at_633_nm": {"ε1": -5.2, "ε2": 33}, "interband_ε2": {"0.5 eV": 40, "0.75 eV": 50, "1 eV": 35, "1.25 eV": 28, "1.5 eV": 30, "2 eV": 31, "3 eV": 16, "5 eV": 9.7}, "plasmonic_quality_−ε1/ε2_at_633_nm": 0.16, "colour_CIELAB": {"L*": 83, "a*": 2, "b*": 3, "C*": 4}, "sunlight_absorbed_by_an_opaque_piece_percent": 39, "daylight_through_a_10_nm_film_percent": 18, "width_of_hyperbolic_range_eV": 0.0, "absorption_of_a_small_sphere_in_water_um2_per_um3": {"400 to 700 nm": 13, "700 to 1350 nm": 3.9}, "mean_interband_ε2_from_800_to_2500_nm": 37}, "ground_state": {"method": "r²SCAN", "program": "dft", "energy_above_hull_meV_per_atom": 10, "magnetic_order": "none"}, "notes_on_the_results": {"notes": ["The free electrons' plasma energy is 3.74 eV (3.7 along a, 3.9 along b and 3.6 along c). The mean ε₁ first rises through zero at 0.56 eV, but with an ε₂ of 52 that is too damped to count as a plasmon. The lowest zero that is sharp, or has little loss, is the plasmon at 13.55 eV.", "Up to 8 eV, the mean ε₂ of the transitions between bands has local peaks of 38 at 1.7 eV and 11 at 4.4 eV. It is already over 1 at 0.3 eV, the lowest energy that is looked at, so no onset is given. A clear window, in which it stays under 1 just above the plasmon, is looked for only where the plasmon lies under 5 eV.", "At 633 nm, depending on the polarisation, it reflects 64% along a, 66% along b and 63% along c, a contrast of 3 points.", "Between 0.5 and 5 eV, a small sphere of it in water absorbs with its most prominent peak at 3.53 eV, where its cross-section for each volume is 44 μm² per μm³ and ε is −0.96 + 5.8i for the polarisation that absorbs most. By 5 eV that cross-section has risen further, to 54. The sphere's plasmon needs ε₁ near −3.5 and a small ε₂.", "From 4.20 eV to 5.02 eV, ε₁ is negative for one polarisation and positive for another, and that is the widest of several such stretches. But to count as hyperbolic it has to be larger in size than ε₂ in both, and no such range is 0.05 eV wide. Within that stretch it comes nearest at 4.48 eV, where ε is −2.5 + 12i along a, 2.1 + 10i along b and −2.2 + 12i along c.", "The remaining notes are on the crystal's structure and ground state.", "Another structure of this formula, one from OQMD in space group P4/mmm, lies 5 meV per atom below the crystal."]}, "run_times": {"this_property": ["r²SCAN single point with independent-particle optics (6 atoms, 504 k-points, 252-point k-mesh for the optics, 104 bands, k·p interpolation between the k-points): 65 s on 4 vCPUs (AMD EPYC)."]}}